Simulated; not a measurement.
{"step": "RhO(chd)* → RhO* + chd*", "abbreviations": {"chd": "1,3-cyclohexadiene, C6H8"}, "face": "Rh(100)", "about": "Part of a network of reactions for the thermal atomic layer deposition of Rh on itself. The slab was cut from the crystal at rev-vdW-DF2's lattice (a = 3.811 Å), and is 7.6 Å thick, with its lowest 60% of atoms held. In rev-vdW-DF2 its surface energy is 14% above that of the lowest face that was tried, (111). In rev-vdW-DF2's tests of this slab with Cl, CO and an adatom, a finer k-mesh than the energies' moved an energy of adsorption by up to 0.01 eV (0.6%), a wider cell (where the site was the same) by 0.007 eV (0.4%), and more held layers by 0.02 eV (1.1%), where the percentages are of those energies' mean size.", "method": "Plane-wave PAW DFT in our DFT code. rev-vdW-DF2 made the structures and vibrations, from starts that learned potentials proposed, and r²SCAN+rVV10, optB88-vdW and RPBE are single points on those structures. optB88-vdW is close kin to rev-vdW-DF2, so their agreement shows little, and RPBE has no dispersion, so it binds large fragments too weakly. A star marks what is adsorbed. Each fragment is alone in its cell on a clean face, where a film that grows is crowded and rough. Energies are electronic, with no zero-point energy unless they say so. The slab is Rh80, with its lowest 48 atoms held, in a cell of 1.16 nm² by 25 Å, with a dipole correction. Its k-mesh is 2×2 shifted for structures and 3×3 for energies, which are extrapolated from a Gaussian smearing of 0.2 eV. Each energy had a search for lower electronic states. rev-vdW-DF2's also tested for a magnet, and the other methods have spin only where it found one. Wavenumbers are with the slab held still, so by the reduced mass the stretch of a bond to one of its atoms is too low, by up to about half where that atom is much the lighter. Reactants and products are each at their lowest found, and apart, from runs that aren't among those timed here. Atoms count as bonded within 1.22 times the sum of their covalent radii plus 0.1 Å, and hollows of different stacking aren't told apart.", "search": "The learned potential PET-MAD began 32 scans, and refined the lowest, which it also tried at 24 other places. Another learned potential climbed from 32 copies of the lowest tops. DFT tried 3 of the lowest paths, and a lower one may exist. Moves between sites and conformers are taken to be faster than the step. One calculator jumped between all these structures, which is the likely cause of any warning on its trajectory's energy.", "known_errors": ["Against 15 barriers of small molecules on Ru, Rh, Ir and NiAl, derived from measurements (three are those of functionals that match molecular beams, one of them RPBE), the mean absolute error was 0.41 eV (46% of the mean size) in rev-vdW-DF2, 0.50 (55%) in r²SCAN+rVV10, 0.35 (39%) in optB88-vdW and 0.16 (18%) in RPBE. On average rev-vdW-DF2 put the 7 from the gas 0.56 eV (77%) too low, the 5 splittings on the surface 0.29 eV (31%) too low and the 3 recombinations 0.28 eV (22%) too high. In rev-vdW-DF2, 29 differences between them of over 0.2 eV (0.87 on average) were 58% off, and 86% had the right sign. So rev-vdW-DF2 missed our pass mark (0.2 eV and 25%, with differences under 50% off and 85% right in sign). RPBE met it. Trends between faces are barely tested. No measured case had a halogen, a precursor or a large ligand, or was on Mo or a silicide.", "In all 26 whole reactions that were checked against tabulated enthalpies (of metal halides, carbonyls and RuO₄), all four methods put the way from the gaseous precursor to the film too far uphill, by a mean 1.6 to 1.9 eV a molecule (47% to 57% of the mean size). Their spread doesn't show this error, and how it's shared among the steps is unknown.", "A random 162 steps were searched again on PET-MAD alone, about three times as hard and from another seed. In rev-vdW-DF2 its top was over 0.1 eV lower (about 14% of a typical barrier) in 24, and that much higher in 11. Only 10 of the lower ones were converged saddles that lead to the products, and those were at most 0.5 eV lower.", "As a test of the program alone, VASP made r²SCAN+rVV10 single points on the same structures for 1099 steps of smaller fragments without spin. Its barriers differed from our DFT code's by a mean 0.004 eV (0.6% of their mean size), and by at most 0.03."], "outcome": "The top is a saddle that was converged on DFT's forces, with a negative curvature along its mode. DFT relaxations from its two sides gave the structures before and after it. Those could stop at 0.05 eV/Å, so either may be a shelf and no true minimum.", "top_above_the_reactants_eV": {"rev-vdW-DF2": 0.44, "r²SCAN+rVV10": 0.4, "optB88-vdW": 0.45, "RPBE": 0.59, "range": "0.19 eV, 40% of their mean size (0.05 eV without RPBE)"}, "reaction_energy_eV": {"rev-vdW-DF2": -0.06, "r²SCAN+rVV10": -0.08, "optB88-vdW": -0.04, "RPBE": 0.03, "range": "0.11 eV, of values near zero (0.04 eV without RPBE)", "signs": "too near zero to tell"}, "rates": {"about": "By transition-state theory, at kT/h over the highest in free energy of the top and the two sides, with no tunnelling, diffusion or count of equivalent paths. Where two fragments meet, a constant is per site, and is to be multiplied by both coverages. The adsorbate's atoms vibrate harmonically on a rigid slab, with imaginary modes and those under 50 cm⁻¹ raised to that, which understates the entropy of what is loosely bound.", "°C": [200, 300, 400], "forward": {"rev-vdW-DF2_zero_point_change_to_the_top_eV": -0.01, "rev-vdW-DF2_prefactor_over_the_top_at_300_°C_per_s": "2.3e+12", "log10_rate_constant_per_s": {"rev-vdW-DF2": [7.8, 8.6, 9.2], "r²SCAN+rVV10": [8.1, 8.9, 9.4], "optB88-vdW": [7.7, 8.5, 9.1], "RPBE": [6.2, 7.3, 8.1], "range": [1.9, 1.6, 1.3], "range_without_RPBE": [0.4, 0.4, 0.3]}}, "backward": {"rev-vdW-DF2_zero_point_change_to_the_top_eV": -0.01, "rev-vdW-DF2_prefactor_over_the_top_at_300_°C_per_s": "2.7e+12", "log10_rate_constant_per_s": {"rev-vdW-DF2": [7.3, 8.2, 8.8], "r²SCAN+rVV10": [7.3, 8.2, 8.9], "optB88-vdW": [7.4, 8.3, 8.9], "RPBE": [6.6, 7.7, 8.4], "range": [0.8, 0.6, 0.5], "range_without_RPBE": [0.1, 0.1, 0.1]}}}, "in_rev-vdW-DF2": {"apart": {"RhO(chd)*": "Rh to 4 Rh; C to 1 Rh (×2); O to 2 Rh", "RhO*": "Rh to 4 Rh; O to 2 Rh", "chd*": "C to 1 Rh (×4); H to 1 Rh"}, "along_the_path": {"before": {"eV_against_the_top_on_the_structures_mesh": -0.3, "parting_Rh1–C14_Å": 2.46, "bonded": "Rh to 4 Rh; C to 1 Rh (×4); H to 1 Rh; O to 2 Rh"}, "top": {"eV_against_the_top_on_the_structures_mesh": 0.0, "parting_Rh1–C14_Å": 3.29, "bonded": "Rh to 4 Rh; C to 1 Rh (×4); H to 1 Rh; O to 2 Rh"}, "after": {"eV_against_the_top_on_the_structures_mesh": -0.43, "parting_Rh1–C14_Å": 4.29, "bonded": "Rh to 4 Rh; C to 2 Rh (×2); C to 1 Rh (×2); O to 2 Rh"}}, "at_the_top": {"bonds_to_the_slab_Å": {"Rh1–Rh(s)": [2.5, 2.55, 2.58, 2.63], "C2–Rh(s)": [2.11], "C4–Rh(s)": [2.23], "C6–Rh(s)": [2.16], "H10–Rh(s)": [1.95], "C14–Rh(s)": [2.44], "O16–Rh(s)": [2.01, 2.01]}, "own_bonds_Å": {"C2–C4": 1.46, "C4–C6": 1.43, "C6–C8": 1.51, "C8–H10": 1.14, "C8–C11": 1.53, "C2–C14": 1.45, "C11–C14": 1.52, "Rh1–O16": 1.96}, "bader_charge_e": -0.66, "bader_charges_e": {"Rh1": 0.22, "C2": -0.09, "C4": -0.09, "C6": -0.08, "C8": 0.03, "C11": 0.05, "C14": -0.12, "O16": -0.77}, "work_function_eV": {"clean": 5.37, "with_it": 4.38}, "d_band_centre_of_the_bonded_atoms_when_clean_eV": -1.69, "largest_move_of_a_slab_atom_Å": 0.19, "wavenumbers_cm-1": "84i 86 105 114 130 152 172 263 271 338 349 362 418 480 503 522 569 711 759 786 806 852 866 877 924 953 980 1053 1076 1093 1128 1186 1230 1291 1312 1352 1359 1389 1404 1426 2410 2849 2873 2927 2995 3014 3025 3033", "structure_Å": "Rh1 0.00 0.00 1.71; C2 -1.75 4.34 2.11; H3 -1.04 5.11 2.44; C4 -3.17 4.69 2.17; H5 -3.42 5.73 2.38; C6 -4.18 3.69 2.28; H7 -5.18 4.02 2.59; C8 -3.82 2.28 2.68; H9 -4.43 1.99 3.56; H10 -4.18 1.50 1.92; C11 -2.34 2.07 2.99; H12 -2.16 2.34 4.05; H13 -2.09 0.99 2.90; C14 -1.38 2.95 2.19; H15 -0.33 2.78 2.45; O16 1.95 0.05 1.48; Rh(s) -1.31 -1.29 0.02; Rh(s) -1.30 1.47 0.09; Rh(s) 1.51 -1.35 0.11; Rh(s) 1.50 1.47 0.12; Rh(s) -1.27 4.15 0.07; Rh(s) -4.00 4.13 0.18; Rh(s) -3.96 1.41 -0.01"}}, "run_times": ["a search for a fragment's poses with the learned potential PET-MAD (96 atoms): 1,007 s on 16 vCPUs (Intel Xeon).", "a search for a step's saddles with the learned potential PET-MAD (96 atoms): 2,749 s on 16 vCPUs (AMD EPYC).", "rev-vdW-DF2 search for a saddle and its ends in our DFT code, with the learned potential PET-MAD choosing the steps, 2 runs (96 atoms): 1,004 to 4,409 s each on 16 vCPUs (Intel Xeon).", "rev-vdW-DF2 relaxation of a slab in our DFT code (80 atoms): 67 s on 16 vCPUs (Intel Xeon).", "rev-vdW-DF2 single point on a slab in our DFT code, with a search for lower electronic states, 3 runs (80 to 96 atoms): 36 to 534 s each on 16 vCPUs (AMD EPYC).", "r²SCAN+rVV10 single point on a slab in our DFT code, with a search for lower electronic states, 2 runs (80 to 96 atoms): 157 to 179 s each on 16 vCPUs (AMD EPYC).", "optB88-vdW single point on a slab in our DFT code, with a search for lower electronic states, 2 runs (80 to 96 atoms): 105 to 129 s each on 16 vCPUs (AMD EPYC, Intel Xeon).", "RPBE single point on a slab in our DFT code, with a search for lower electronic states, 2 runs (80 to 96 atoms): 76 to 153 s each on 16 vCPUs (Intel Xeon).", "searches for saddles and their ends with a learned potential, and not DFT (96 atoms): 27 s on one shared H100.", "rev-vdW-DF2 force constants of an adsorbate by finite differences in our DFT code, 3 runs (96 atoms): 701 to 899 s each on 16 vCPUs (AMD EPYC)."]}